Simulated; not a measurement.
{"material": "Hf₂Cu on ZnO(000-1)", "family": "contacts to zinc oxide and gallium oxide", "design": {"semiconductor": "ZnO", "face": "(000-1)", "contact": "Hf2Cu"}, "name": "Hf₂Cu on ZnO(000-1)", "semiconductor": "ZnO", "semiconductor_face": "(000-1)", "contact": "Hf2Cu", "contact_structure": "relaxed from COD 1524980", "contact_space_group": "I4/mmm", "spin": "none, so any magnetic order is left out", "terminating_element": null, "segregated_element": null, "method": "Periodic cells of alternating semiconductor and contact, each with two interfaces and its own orientation of the contact, which takes the strain. The learned potential PET-MAD chose each cell's endings and arrangement. Our DFT code then relaxed all but the semiconductor's middle in r²SCAN (PAW, 480 eV). A barrier joins r²SCAN's Fermi level to the bulk's HSE06 band edges through the electrostatic potential in that middle, with spin–orbit coupling in the valence edge. It is the named face's, and the interface energy is the mean of that face's and the opposite one's. The interface energy is against the bulk semiconductor and the strained contact, whose strain energy is the learned potential's, at the chemical potentials given, which are in the middle of any range that is left free, and against the pure element for any added atoms. That with no reservoir has each cell at the potentials that favour it least, of those that the two crystals allow. A relaxation has settled once its forces are under 0.12 eV/Å and the next step promises under 0.03 eV, or once they are under 0.35 eV/Å and two steps have gained under 0.03 eV.", "check_against_measurements": {"summary": "This method failed its comparison with measurements on such contacts. Against published electron barriers of 28 contacts on ZnO and β-Ga₂O₃, it was 0.57 eV off (root mean square), and 0.28 eV too low on average. The difference between two contacts was 0.75 eV off, which is worse than the 0.25 eV of predicting none, as it makes barriers vary with the metal far more than measured ones do. Compounds and interface energies are unchecked. That comparison came before the search was made to favour stoichiometric faces, and a rerun of most of its cases was still worse than predicting none. The calculated gaps of ZnO and β-Ga₂O₃ are only 2.50 and 4.19 eV, against a measured 3.35 (as quoted in Allen's thesis, University of Canterbury, 2008) and 4.88 (as quoted by Mock et al., Physical Review B 96, 245205, 2017), so hole barriers are probably too low. So these values are this method's, and aren't known to be a real contact's.", "properties": {}}, "notes": ["on this polar face the barrier is rough, as the potential's slope in the semiconductor's middle is followed in a straight line to the face", "every interface is clean and at 0 K; the search lets the outer 3 to 4 Å of each crystal mix, which for a reactive metal can take up most or all of the contact, as that may be only 11 Å thick", "the search is short and can miss the lowest arrangement, and the barriers have no image lowering or band bending", "the k-mesh is shifted to leave out the zone's centre, so states at a band's very edge aren't sampled; a negative barrier means that the Fermi level lies in the band, and its size is rough", "VASP supplied the band edges' small steps from the k-mesh to the true extrema, and the spin–orbit shift", "in choosing the cells, any more or less O than a stoichiometric face has was priced at whichever end of the semiconductor's range of chemical potentials favours it least", "the search could add or remove outer atoms, so the element that meets the contact needn't be the one that usually ends this face"], "caution": "Some of these results are doubtful; see the notes after them.", "electron_barrier_eV": 0.15, "hole_barrier_eV": 2.35, "hse06_band_gap_eV": 2.5, "interface_energy_J_per_m2": -4.23, "interface_energy_with_no_reservoir_J_per_m2": -2.32, "values_are": "means over the cells", "cells_without_a_result": 0, "barrier_standard_error_eV": 0.27, "barrier_standard_error_is": "from the 0.27 eV by which such a contact's cells usually scatter", "chemical_potentials_against_the_elements_eV": {"Zn": -1.64, "O": -1.64, "Hf": -0.12, "Cu": -0.23}, "cells": [{"contact_face": "(101)", "contact_strains_percent": [2.5, -3.1], "area_angstrom2": 72.7, "formula": "Cu16Hf40O74Zn64", "electron_barrier_eV": 0.15, "hole_barrier_eV": 2.35, "interface_energy_J_per_m2": -4.23, "rough_electron_barrier_at_the_opposite_face_eV": -0.72, "depth_of_the_deepest_atom_whose_bonding_differs_from_the_bulks_angstrom": 5.1, "k_mesh": [4, 2, 1], "largest_force_eV_per_angstrom": 0.122, "relaxation_settled": true, "thickest_mixed_layer_angstrom": 2.0, "contact_atoms": 56, "contact_atoms_over_3.6_angstrom_from_the_semiconductors": 29, "structure_from_the_learned_potential": {"lattice_angstrom": [[6.478, 0.0, 0.0], [0.0, 11.219, 0.0], [2.067, 1.754, 37.599]], "species": ["Hf", "Hf", "Hf", "Hf", "Cu", "Cu", "Cu", "Cu", "Hf", "Hf", "Hf", "Hf", "O", "O", "O", "O", "Hf", "Hf", "Hf", "Hf", "O", "O", "O", "O", "O", "O", "Hf", "O", "O", "Zn", "Zn", "O", "O", "Zn", "O", "O", "Zn", "Zn", "Zn", "Zn", "Zn", "Zn", "Zn", "Zn", "Zn", "Zn", "Zn", "Zn", "Zn", "O", "O", "O", "O", "O", "O", "O", "O", "Zn", "Zn", "Zn", "Zn", "Zn", "Zn", "Zn", "Zn", "O", "O", "O", "O", "O", "O", "O", "O", "Zn", "Zn", "Zn", "Zn", "Zn", "Zn", "Zn", "Zn", "O", "O", "O", "O", "O", "O", "O", "O", "Zn", "Zn", "Zn", "Zn", "Zn", "Zn", "Zn", "Zn", "O", "O", "O", "O", "O", "O", "O", "O", "Zn", "Zn", "Zn", "Zn", "Zn", "Zn", "Zn", "Zn", "O", "O", "O", "O", "O", "O", "O", "O", "Zn", "Zn", "Zn", "Zn", "Zn", "Zn", "Zn", "Zn", "O", "O", "O", "O", "O", "O", "O", "O", "Zn", "Zn", "Zn", "Zn", "Zn", "Zn", "Zn", "O", "O", "O", "Zn", "Hf", "O", "O", "Hf", "Hf", "O", "Hf", "O", "O", "Hf", "Hf", "Hf", "O", "O", "Cu", "Cu", "Cu", "Cu", "Hf", "Hf", "Hf", "Hf", "Hf", "Hf", "Hf", "Hf", "Cu", "Cu", "Cu", "Cu", "Hf", "Hf", "Hf", "Hf", "Hf", "Hf", "Hf", "Hf", "Cu", "Cu", "Cu", "Cu", "Hf", "Hf", "Hf", "Hf"], "cartesian_positions_angstrom": [[3.983, 4.432, -14.609], [0.74, 4.489, -14.551], [5.587, 9.925, -14.424], [2.352, 9.933, -14.423], [3.982, 0.775, -13.75], [0.727, 0.746, -13.691], [5.451, 6.449, -13.535], [2.499, 6.41, -13.518], [2.322, 2.996, -12.548], [5.652, 3.001, -12.533], [3.947, 8.626, -12.271], [0.723, 8.551, -12.256], [0.726, 1.584, -11.687], [3.972, 1.714, -11.585], [2.286, 7.043, -11.44], [5.72, 7.02, -11.437], [2.312, 11.269, -11.318], [5.6, 11.268, -11.336], [4.006, 5.64, -11.075], [0.762, 5.534, -11.071], [3.956, 10.104, -10.789], [0.718, 10.083, -10.753], [5.443, 4.129, -10.723], [2.594, 4.084, -10.69], [2.456, 1.12, -9.456], [5.408, 1.117, -9.478], [3.919, 2.475, -9.576], [3.993, 6.254, -9.23], [0.773, 5.956, -9.178], [5.573, 6.465, -8.027], [6.18, 4.131, -7.57], [4.378, 3.113, -7.728], [1.209, 2.862, -7.452], [2.353, 6.471, -8.054], [5.317, 8.369, -7.537], [2.003, 8.377, -7.555], [5.025, 0.122, -7.767], [1.048, 1.001, -8.085], [3.599, 9.435, -7.749], [0.434, 9.526, -7.791], [2.707, 4.183, -7.336], [-0.125, 5.656, -5.667], [1.724, 8.397, -5.48], [0.122, 0.02, -5.666], [1.475, 2.738, -5.4], [3.134, 5.75, -5.606], [4.99, 8.398, -5.5], [3.375, -0.032, -5.735], [4.738, 2.79, -5.443], [4.759, 6.565, -4.89], [6.584, 9.396, -4.941], [4.961, 0.935, -4.946], [6.358, 3.752, -4.918], [1.48, 6.562, -4.895], [3.346, 9.352, -4.936], [1.754, 0.871, -4.965], [3.127, 3.757, -4.963], [4.858, 6.545, -2.929], [6.478, 9.35, -2.929], [4.858, 0.935, -2.929], [6.478, 3.74, -2.929], [1.619, 6.545, -2.929], [3.239, 9.35, -2.929], [1.619, 0.935, -2.929], [3.239, 3.74, -2.929], [0.0, 5.61, -2.296], [1.619, 8.415, -2.296], [0.0, 0.0, -2.296], [1.619, 2.805, -2.296], [3.239, 5.61, -2.296], [4.858, 8.415, -2.296], [3.239, 0.0, -2.296], [4.858, 2.805, -2.296], [0.0, 5.61, -0.316], [1.619, 8.415, -0.316], [0.0, 0.0, -0.316], [1.619, 2.805, -0.316], [3.239, 5.61, -0.316], [4.858, 8.415, -0.316], [3.239, 0.0, -0.316], [4.858, 2.805, -0.316], [4.858, 6.545, 0.316], [6.478, 9.35, 0.316], [4.858, 0.935, 0.316], [6.478, 3.74, 0.316], [1.619, 6.545, 0.316], [3.239, 9.35, 0.316], [1.619, 0.935, 0.316], [3.239, 3.74, 0.316], [4.858, 6.545, 2.296], [6.478, 9.35, 2.296], [4.858, 0.935, 2.296], [6.478, 3.74, 2.296], [1.619, 6.545, 2.296], [3.239, 9.35, 2.296], [1.619, 0.935, 2.296], [3.239, 3.74, 2.296], [0.0, 5.61, 2.929], [1.619, 8.415, 2.929], [0.0, 0.0, 2.929], [1.619, 2.805, 2.929], [3.239, 5.61, 2.929], [4.858, 8.415, 2.929], [3.239, 0.0, 2.929], [4.858, 2.805, 2.929], [-0.009, 5.638, 4.897], [1.623, 8.416, 4.901], [0.023, -0.022, 4.896], [1.624, 2.766, 4.879], [3.233, 5.64, 4.901], [4.839, 8.406, 4.902], [3.223, -0.038, 4.896], [4.866, 2.809, 4.905], [4.855, 6.554, 5.606], [6.468, 9.322, 5.57], [4.862, 0.909, 5.445], [6.509, 3.761, 5.485], [1.609, 6.56, 5.59], [3.233, 9.32, 5.606], [1.624, 0.917, 5.558], [3.221, 3.759, 5.479], [3.179, 3.754, 7.416], [0.097, 3.756, 7.426], [4.804, 0.835, 7.383], [6.443, 9.305, 7.512], [3.232, 9.38, 7.588], [1.693, 0.865, 7.547], [4.851, 6.564, 7.577], [1.581, 6.595, 7.543], [4.878, 2.82, 7.76], [6.474, 11.191, 8.09], [3.281, 11.204, 8.178], [3.215, 5.622, 8.152], [1.637, 2.74, 8.188], [-0.019, 5.602, 8.214], [1.6, 8.432, 8.306], [4.839, 8.409, 8.337], [4.872, 2.575, 9.614], [6.18, 0.11, 9.991], [2.793, 5.276, 10.0], [1.366, 8.862, 10.175], [1.717, 3.137, 10.149], [6.65, 5.108, 10.12], [4.884, 8.82, 10.245], [2.915, 6.59, 11.422], [2.66, 2.27, 11.79], [6.208, 6.502, 11.513], [6.414, 9.69, 11.995], [4.52, 1.385, 11.948], [6.379, 2.121, 12.23], [4.554, 4.532, 12.53], [4.543, 6.628, 12.654], [1.333, 6.892, 12.739], [3.283, 11.066, 12.444], [1.443, 0.818, 12.776], [1.284, 4.761, 12.798], [2.992, 8.042, 13.474], [6.159, 3.696, 13.651], [4.191, 9.684, 13.682], [2.916, 3.866, 13.671], [4.401, 2.312, 13.863], [1.427, 2.425, 14.07], [0.324, 10.146, 14.456], [1.113, 5.583, 15.271], [2.647, 11.049, 15.326], [4.518, 5.506, 15.25], [2.802, 7.672, 15.623], [6.036, 7.668, 15.635], [4.464, 1.941, 15.91], [1.209, 1.982, 16.052], [2.827, 4.378, 16.996], [4.498, 9.966, 16.833], [6.057, 4.29, 17.019], [1.1, 10.014, 16.98], [2.89, 0.747, 17.935], [4.461, 6.581, 17.675], [5.96, 0.891, 18.028], [1.148, 6.595, 17.717], [2.811, 8.442, 18.935], [4.394, 2.807, 19.117], [6.032, 8.424, 18.997], [1.21, 2.8, 19.132], [2.802, 5.328, 19.899], [4.421, 10.847, 19.999], [6.044, 5.308, 19.908], [1.191, 10.852, 20.011], [2.813, 1.613, 21.196], [4.382, 7.344, 20.961], [6.027, 1.627, 21.152], [1.225, 7.348, 20.959], [2.805, 9.325, 22.136], [4.41, 3.802, 22.044], [6.039, 9.33, 22.107], [1.201, 3.798, 22.047]]}, "structure_relaxed_in_r2scan": {"lattice_angstrom": [[6.478, 0.0, 0.0], [0.0, 11.219, 0.0], [2.085, 1.68, 37.212]], "species": ["Hf", "Hf", "Hf", "Hf", "Cu", "Cu", "Cu", "Cu", "Hf", "Hf", "Hf", "Hf", "O", "O", "O", "O", "Hf", "Hf", "Hf", "Hf", "O", "O", "O", "O", "O", "O", "Hf", "O", "O", "Zn", "Zn", "O", "O", "Zn", "O", "O", "Zn", "Zn", "Zn", "Zn", "Zn", "Zn", "Zn", "Zn", "Zn", "Zn", "Zn", "Zn", "Zn", "O", "O", "O", "O", "O", "O", "O", "O", "Zn", "Zn", "Zn", "Zn", "Zn", "Zn", "Zn", "Zn", "O", "O", "O", "O", "O", "O", "O", "O", "Zn", "Zn", "Zn", "Zn", "Zn", "Zn", "Zn", "Zn", "O", "O", "O", "O", "O", "O", "O", "O", "Zn", "Zn", "Zn", "Zn", "Zn", "Zn", "Zn", "Zn", "O", "O", "O", "O", "O", "O", "O", "O", "Zn", "Zn", "Zn", "Zn", "Zn", "Zn", "Zn", "Zn", "O", "O", "O", "O", "O", "O", "O", "O", "Zn", "Zn", "Zn", "Zn", "Zn", "Zn", "Zn", "Zn", "O", "O", "O", "O", "O", "O", "O", "O", "Zn", "Zn", "Zn", "Zn", "Zn", "Zn", "Zn", "O", "O", "O", "Zn", "Hf", "O", "O", "Hf", "Hf", "O", "Hf", "O", "O", "Hf", "Hf", "Hf", "O", "O", "Cu", "Cu", "Cu", "Cu", "Hf", "Hf", "Hf", "Hf", "Hf", "Hf", "Hf", "Hf", "Cu", "Cu", "Cu", "Cu", "Hf", "Hf", "Hf", "Hf", "Hf", "Hf", "Hf", "Hf", "Cu", "Cu", "Cu", "Cu", "Hf", "Hf", "Hf", "Hf"], "cartesian_positions_angstrom": [[3.963, 4.319, -14.249], [0.728, 4.356, -14.237], [5.572, 9.828, -14.069], [2.342, 9.805, -14.062], [3.912, 0.687, -13.405], [0.753, 0.626, -13.357], [5.462, 6.356, -13.242], [2.461, 6.384, -13.233], [2.309, 2.797, -12.219], [5.632, 2.798, -12.223], [3.957, 8.427, -11.868], [0.712, 8.397, -11.892], [0.712, 1.363, -11.361], [3.998, 1.46, -11.287], [2.213, 6.878, -11.164], [5.707, 6.877, -11.177], [2.316, 11.093, -11.027], [5.589, 11.08, -11.078], [3.969, 5.399, -10.982], [0.721, 5.35, -11.007], [3.93, 9.879, -10.244], [0.694, 9.906, -10.23], [5.374, 3.897, -10.384], [2.611, 3.868, -10.369], [2.489, 1.02, -9.206], [5.507, 1.047, -9.201], [3.953, 2.409, -9.382], [3.951, 6.263, -9.167], [0.725, 5.662, -9.033], [5.471, 6.49, -7.978], [6.373, 4.261, -7.709], [4.404, 3.035, -7.536], [1.242, 2.891, -7.395], [2.316, 6.433, -8.056], [5.357, 8.434, -7.612], [2.03, 8.391, -7.631], [4.935, 0.123, -7.569], [0.925, 1.039, -8.039], [3.653, 9.348, -8.158], [0.477, 9.497, -8.12], [2.781, 4.176, -7.262], [-0.168, 5.654, -5.665], [1.706, 8.407, -5.581], [0.175, -0.035, -5.695], [1.474, 2.738, -5.376], [3.103, 5.773, -5.563], [4.974, 8.44, -5.581], [3.376, -0.086, -5.672], [4.777, 2.804, -5.496], [4.731, 6.609, -4.882], [6.579, 9.373, -4.934], [4.994, 0.936, -4.943], [6.37, 3.76, -4.876], [1.443, 6.59, -4.883], [3.32, 9.314, -4.918], [1.765, 0.86, -4.933], [3.14, 3.741, -4.922], [4.858, 6.545, -2.929], [6.478, 9.35, -2.929], [4.858, 0.935, -2.929], [6.478, 3.74, -2.929], [1.619, 6.545, -2.929], [3.239, 9.35, -2.929], [1.619, 0.935, -2.929], [3.239, 3.74, -2.929], [0.0, 5.61, -2.296], [1.619, 8.415, -2.296], [0.0, 0.0, -2.296], [1.619, 2.805, -2.296], [3.239, 5.61, -2.296], [4.858, 8.415, -2.296], [3.239, 0.0, -2.296], [4.858, 2.805, -2.296], [0.0, 5.61, -0.316], [1.619, 8.415, -0.316], [0.0, 0.0, -0.316], [1.619, 2.805, -0.316], [3.239, 5.61, -0.316], [4.858, 8.415, -0.316], [3.239, 0.0, -0.316], [4.858, 2.805, -0.316], [4.858, 6.545, 0.316], [6.478, 9.35, 0.316], [4.858, 0.935, 0.316], [6.478, 3.74, 0.316], [1.619, 6.545, 0.316], [3.239, 9.35, 0.316], [1.619, 0.935, 0.316], [3.239, 3.74, 0.316], [4.858, 6.545, 2.296], [6.478, 9.35, 2.296], [4.858, 0.935, 2.296], [6.478, 3.74, 2.296], [1.619, 6.545, 2.296], [3.239, 9.35, 2.296], [1.619, 0.935, 2.296], [3.239, 3.74, 2.296], [0.0, 5.61, 2.929], [1.619, 8.415, 2.929], [0.0, 0.0, 2.929], [1.619, 2.805, 2.929], [3.239, 5.61, 2.929], [4.858, 8.415, 2.929], [3.239, 0.0, 2.929], [4.858, 2.805, 2.929], [0.005, 5.638, 4.915], [1.615, 8.4, 4.91], [0.012, -0.007, 4.907], [1.623, 2.778, 4.894], [3.226, 5.643, 4.92], [4.842, 8.405, 4.909], [3.219, -0.026, 4.91], [4.866, 2.822, 4.918], [4.859, 6.551, 5.582], [6.468, 9.329, 5.543], [4.853, 0.924, 5.43], [6.506, 3.763, 5.489], [1.611, 6.56, 5.613], [3.227, 9.319, 5.559], [1.617, 0.924, 5.535], [3.221, 3.762, 5.478], [3.199, 3.758, 7.438], [0.076, 3.756, 7.453], [4.781, 0.905, 7.395], [6.451, 9.338, 7.494], [3.212, 9.372, 7.549], [1.678, 0.89, 7.55], [4.862, 6.533, 7.572], [1.603, 6.563, 7.618], [4.872, 2.819, 7.814], [6.456, 11.218, 8.046], [3.265, 11.192, 8.096], [3.228, 5.626, 8.165], [1.641, 2.759, 8.149], [-0.005, 5.614, 8.214], [1.589, 8.448, 8.276], [4.837, 8.412, 8.244], [4.904, 2.741, 9.779], [5.978, 0.312, 9.887], [3.376, 4.964, 10.049], [1.313, 8.815, 10.146], [1.698, 3.124, 10.15], [6.36, 4.911, 10.122], [4.892, 8.799, 10.128], [2.907, 6.367, 11.435], [2.579, 1.884, 11.532], [6.188, 6.399, 11.525], [6.309, 9.753, 11.853], [4.482, 1.146, 12.032], [6.268, 2.071, 12.297], [4.548, 4.546, 12.875], [4.533, 6.565, 12.647], [1.342, 6.833, 12.668], [3.19, 10.95, 12.816], [1.337, 0.73, 12.686], [1.251, 4.735, 13.058], [3.002, 7.986, 13.411], [6.147, 3.538, 13.764], [4.331, 9.508, 13.749], [2.904, 3.771, 13.915], [4.3, 2.181, 13.891], [1.478, 2.254, 14.046], [0.262, 10.174, 14.536], [1.131, 5.546, 15.148], [2.602, 10.877, 15.211], [4.515, 5.506, 15.268], [2.792, 7.636, 15.595], [6.039, 7.625, 15.709], [4.471, 1.844, 15.956], [1.234, 1.86, 16.058], [2.839, 4.246, 16.977], [4.455, 9.876, 16.872], [6.076, 4.22, 16.98], [1.104, 9.936, 16.988], [2.886, 0.657, 17.973], [4.387, 6.471, 17.732], [5.981, 0.726, 18.1], [1.217, 6.44, 17.685], [2.794, 8.351, 18.933], [4.417, 2.717, 19.074], [6.048, 8.324, 18.97], [1.195, 2.698, 19.097], [2.789, 5.181, 19.89], [4.428, 10.688, 19.999], [6.029, 5.164, 19.888], [1.186, 10.717, 20.015], [2.835, 1.441, 21.189], [4.396, 7.2, 20.911], [6.005, 1.44, 21.108], [1.204, 7.199, 20.954], [2.805, 9.179, 22.081], [4.405, 3.638, 21.966], [6.047, 9.201, 22.069], [1.189, 3.622, 21.974]]}}], "notes_on_the_results": {"notes": ["in cell 1 one or more of the contact's atoms have at least four O neighbours, as in their oxide, which the mixed layer's thickness can miss; the barrier is that of this reacted interface", "in cell 1 the two interfaces together hold much more O than the semiconductor's formula gives, as the search could add and remove atoms; a real contact with less O to draw on could have another barrier", "at electron barriers under 0.37 eV the Fermi level is inside r²SCAN's own conduction band, whose electrons may hold the barrier up", "in its cell the two crystals have mixed, so the interface isn't abrupt: the barrier there is that of the mixed layer found, and not of the contact's own crystal and face, and the interface energy includes the heat of that reaction, as far as this thin cell and short search let it go", "the search could add or remove atoms at the chemical potentials given, as if from a reservoir, and the interface energy includes what that gained; had the two crystals been their only source, with pure elements left over, the same cells would give −2.32 J/m², or less if those elements reacted in turn"]}, "run_times": ["structure search with the learned potential PET-MAD (194 atoms): 665 s on 16 vCPUs (AMD EPYC).", "r²SCAN relaxation in our DFT code (194 atoms): 2,399 s on 16 vCPUs (Intel Xeon).", "r²SCAN single point in our DFT code (194 atoms): 2,558 s on 16 vCPUs (Intel Xeon)."]}